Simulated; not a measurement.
{"formula": "MnPtGa", "space_group": "P6_3/mmc", "property": "relaxed structure and ground state", "method": {"name": "vdW-DF2", "program": "VASP 6.6.1", "in_general": "The crystal is relaxed with density functional theory in VASP, a plane-wave PAW code, using vdW-DF2, a nonlocal van der Waals functional, with spin. DFT starts from a learned potential's guess (PET-MAD or PET-OMat) where that lies near the starting structure, and from the starting structure too where the guess goes far. A few collinear magnetic orders are tried wherever a moment survives, and the relaxation keeps the starting symmetry unless such an order lowers it. All this is at 0 K, for perfectly ordered crystals, without zero-point energy, spin–orbit coupling or a Hubbard U. VASP gives the energies, forces and stresses, and our own optimiser moves the atoms and the cell, with the stress corrected for the finite cutoff.", "caveats": ["This functional's exchange is a GGA's, which makes a magnetic insulator's gap far too narrow, or closes it. In our test rev-vdW-DF2 gave NiCl₂ 1.0 eV, where HSE06 gave 4.2."]}, "notes": ["This functional's exchange is a GGA's, which makes a magnetic insulator's gap far too narrow, or closes it. In our test rev-vdW-DF2 gave NiCl₂ 1.0 eV, where HSE06 gave 4.2."], "structure": {"cell": {"a": 4.464, "c": 5.792}, "sites": [["Mn", "2a", 0, 0, 0], ["Pt", "2c", "1/3", "2/3", 0.25], ["Ga", "2d", "1/3", "2/3", 0.75]], "relaxed_in": "vdW-DF2", "starting_structure": "a measured one from the Crystallography Open Database", "before_relaxation": {"space_group": "P6_3/mmc", "cell": {"a": 4.328, "c": 5.576}, "sites": [["Mn", "2a", 0, 0, 0], ["Pt", "2c", "1/3", "2/3", 0.25], ["Ga", "2d", "1/3", "2/3", 0.75]]}}, "values": {"volume_Å3_per_atom": 16.66, "density_g_per_cm3": 10.62, "formation_energy_eV_per_atom": -0.325, "band_gap_eV": 0.0, "magnetic_order": "antiferromagnetic", "net_spin_moment_μB_per_formula_unit": 0.0, "largest_atomic_spin_moment_μB": 3.76}, "measured": ["Measured at an unlisted temperature: a = 4.328 Å and c = 5.576 Å (Journal of the Less-Common Metals 99, 125, 1984; COD 1523336). The relaxed volume is 10.5% larger."], "notes_on_the_results": {"notes": ["Relaxed MnPtGa: space group P6_3/mmc, 6 atoms in the primitive cell, 16.66 Å³ per atom, 10.62 g/cm³", "Neighbours: Mn has 2 Mn at 2.90 Å, 6 Pt at 2.96 Å and 6 Ga at 2.96 Å. Pt has 5 Ga (3 at 2.58 and 2 at 2.90 Å) and 6 Mn at 2.96 Å. Ga has 5 Pt (3 at 2.58 and 2 at 2.90 Å) and 6 Mn at 2.96 Å. The shortest Pt–Pt distance is 3.88 Å and Ga–Ga 3.88 Å.", "Formation energy: −0.325 eV per atom, from antiferromagnetic γ-Mn (space group I4/mmm, not its usual form), fcc Pt (space group Fm-3m) and α-Ga (space group Cmce).", "Magnetism: antiferromagnetic, with no net moment. Spins are opposed in half of the Mn–Mn pairs at 2.90 Å. The spins form (001) layers 2.9 Å apart, two up and two down. The moments within atomic spheres, whose radii are about 0.4 of each atom's shortest bond and so grow with it, are Mn ±3.76; Pt ±0.11 and 0.00; Ga ±0.05 and 0.00 μB.", "This is the lowest state found from seven collinear starts. On the structure relaxed from parallel spins, rougher runs with fewer k-points give the states these energies in meV per Mn, by the share of Mn–Mn pairs that are opposed: this order (half at 2.90 Å and none at 4.46 Å), −3.0; none at 2.90 Å and 1/3 at 4.46 Å, −1.9; all at 2.90 Å and none at 4.46 Å, −1.5; parallel, 0. With the full k-points, and relaxed only where that promised a gain, this state lies 12.4 meV per Mn below parallel spins. Relaxing this order promised next to no gain, so its structure is the one to which the parallel start relaxed. The list leaves out further states, from +30 up.", "Band gap (vdW-DF2): none, so it is a metal. The density of states at the Fermi level, averaged over about 0.1 eV, is 0.55 per eV per atom."]}, "run_times": {"this_calculation": ["VASP, vdW-DF2 single point, 12 runs (spin-polarised): from 56 s (6 atoms, 294 k-points, light settings) to 8.0 min (12 atoms, 144 k-points, light settings) on 16 vCPUs, summing to 39 min.", "VASP, vdW-DF2 single point (24 atoms, 72 k-points, spin-polarised, light settings): 17 min on 32 vCPUs (Intel Xeon).", "The learned potential PET-OMat, finite-difference Hessian to precondition DFT's relaxation, 4 runs (6 atoms): 7 to 10 s each on 4 vCPUs (AMD EPYC), summing to 33 s.", "VASP, vdW-DF2 relaxation, 4 runs (6 atoms, spin-polarised, 3 steps): from 3.3 min (294 k-points) to 11 min (648 k-points) on 16 vCPUs, summing to 25 min.", "VASP, vdW-DF2 single point with band energies (12 atoms, 324 k-points, bands at 71 k-points, spin-polarised): 24 min on 16 vCPUs (Intel Xeon).", "Together these used 33 vCPU-hours."]}}